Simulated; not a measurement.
{"formula": "Cs3Y2ThS6", "space_group": "C2/m", "property": "plasma frequency and Fermi velocity", "method": {"name": "r²SCAN+rVV10", "program": "The DFT code and BoltzTraP2 26.3.1", "known_error": "In our tests on 28 metals, its plasma frequencies missed the measured ones by 13% in the median and were mostly too high, most of all in the magnets Fe and FeSn, at 1.7 and 2.6 times the measured."}, "notes": ["BoltzTraP2 interpolated the bands from 462 irreducible k-points. The sums over the Fermi surface are at 300 K, without spin–orbit coupling. The plasma frequency is Drude's, unscreened. All electrons are taken to have one mean free path λ, which isn't calculated. Correlations that make electrons heavier are left out."], "structure": {"cell": {"a": 7.078, "b": 12.259, "c": 8.386, "beta": 106.34}, "sites": [["Cs", "2a", 0, 0, 0], ["Cs", "4g", 0, 0.3333, 0], ["Y", "4h", 0, 0.1666, 0.5], ["Th", "2d", 0, 0.5, 0.5], ["S", "4i", 0.225, 0, 0.6856], ["S", "8j", 0.2302, 0.3315, 0.6855]], "relaxed_in": "r²SCAN+rVV10", "starting_structure": "a calculated one from the Alexandria database"}, "values": {"plasma_frequency_eV": 2.19, "rms_fermi_velocity_1e5_m_per_s": 4.13, "resistivity_times_mean_free_path_1e-16_ohm_m2": 44.0, "lowest_plasma_frequency_eV": 1.9, "highest_plasma_frequency_eV": 2.33, "resistivity_times_mean_free_path_along_best_axis_1e-16_ohm_m2": 39.7, "resistivity_times_mean_free_path_along_worst_axis_1e-16_ohm_m2": 52.8}, "ground_state": {"method": "r²SCAN+rVV10", "program": "dft", "energy_above_hull_meV_per_atom": 17, "magnetic_order": "none"}, "notes_on_the_results": {"notes": ["The plasma frequency is 2.33 eV at 8° from the normal to the bc plane, 2.30 along b and 1.90 at 8° from c, with a root mean square of 2.19. On their own k-mesh, these sums have 0.31 states per eV and atom at the Fermi level.", "The resistivity times λ is 39.7 × 10⁻¹⁶ Ω m² at 2° from the normal to the bc plane, 41.6 along b and 52.8 at 2° from c, with a harmonic mean of 44.0.", "The remaining notes are on the crystal's structure and ground state.", "The ground state's Fermi level lies about 0.5 eV above a gap of about 2.7 eV, with 1 electron between them for every 12 atoms."]}, "run_times": {"this_property": ["r²SCAN+rVV10 single point with band energies, 5 runs (12 atoms, 180 k-points): from 21 s (bands at 72 k-points) to 31 s (bands at 196 k-points) on 16 vCPUs (Intel Xeon), summing to 2.2 min.", "BoltzTraP2, band interpolation and Boltzmann transport, 3 runs (12 atoms, 3 bands): from 2 s (72 irreducible k-points) to 2 s (462 irreducible k-points) on 4 vCPUs (AMD EPYC), summing to 6 s.", "Together these used 36 vCPU-minutes."]}}